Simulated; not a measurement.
{"formula": "LaPd4Te2", "space_group": "P4_2/mnm", "property": "orbital make-up of the electronic states", "method": {"name": "r²SCAN, with Löwdin's projections of the states", "program": "our DFT code", "known_error": "In our tests on 61 crystals, our DFT code and VASP agreed within 0.05 eV on a centre and 1 point on a share nine times in ten, but another choice of orbitals often changes a share by 10 to 60% of itself, and typically moves a centre by 0.1 eV, or by 0.3 for an early metal's d and 0.7 for a metal's p."}, "notes": ["Our DFT code projects the states on free atoms' orbitals, made orthogonal by Löwdin's method, and our own script averages over energy, so counts and shares are approximate.", "A shell's centre is the mean energy of the middle 80% of its filled states, over all its element's atoms, and its marks are the means around their 10% and 90% points. Its count includes its share of the bonds, so a formally empty shell has one too.", "Energies are from the Fermi level, and states are counted down to −12 eV, or −17 for La 5d, Te 5s and Te 5p. A shell may have gaps between its marks, so its centre is a mean and needn't be a level. Weight in a distant band can pull a mark far out, and the centre too.", "Densities of states are of both spins, and are converged to about 5%, except beside narrow peaks and in dips. Those at the Fermi level are averaged over about 0.1 eV, so beside a steep edge they take in its tail.", "The rest of the states lies in shells that aren't named, such as most elements' outer s, or in no orbital, as between the atoms. Most metals' empty p shells aren't projected on, so their neighbours' counts and shares take in part of that weight.", "The d shell of La is wide enough to take in part of the neighbours' states, so its weight in the filled states and at the Fermi level can be too high.", "The f shell of La is empty in the free atom, so its count is mixed in from other states, and its weight in the filled states and at the Fermi level depends much on the projection.", "These states are calculated without spin–orbit coupling, which would split Te 5p."], "structure": {"cell": {"a": 8.071, "c": 4.36}, "sites": [["La", "2a", 0, 0, 0], ["Pd", "8i", 0.1471, 0.598, 0], ["Te", "4f", 0.2831, 0.2831, 0]], "relaxed_in": "r²SCAN", "starting_structure": "a calculated one from the Alexandria database"}, "values": {"filled_shells": {"La 5d": {"electrons_per_atom": 2.1, "centre_eV": -3.04, "lower_mark_eV": null, "upper_mark_eV": -0.5}, "La 4f": {"electrons_per_atom": 0.2, "centre_eV": -1.66, "lower_mark_eV": -4.8, "upper_mark_eV": -0.2}, "Pd 4d": {"electrons_per_atom": 9.4, "centre_eV": -2.65, "lower_mark_eV": -4.6, "upper_mark_eV": -1.1}, "Te 5s": {"electrons_per_atom": 1.6, "centre_eV": -12.57, "lower_mark_eV": -12.9, "upper_mark_eV": -7.7}, "Te 5p": {"electrons_per_atom": 4.1, "centre_eV": -4.42, "lower_mark_eV": -6.2, "upper_mark_eV": -0.8}}, "states_at_the_fermi_level_per_eV_per_atom": 0.55, "mean_states_per_eV_per_atom_in_ranges_from_the_fermi_level": {"−1.5 to 0 eV": 0.86, "−0.3 to 0 eV": 0.67, "0 to 0.3 eV": 0.28, "0 to 1.5 eV": 0.31}, "shares_at_the_fermi_level_percent": {"Pd 4d": 57, "Te 5p": 23, "La 5d": 11, "La 4f": 3, "Te 5s": 1, "the rest": 6}, "states_at_the_fermi_level_per_eV_per_atom_of_its_element": {"La 5d": 0.4, "La 4f": 0.1, "Pd 4d": 0.55, "Te 5s": 0.025, "Te 5p": 0.44}}, "ground_state": {"method": "r²SCAN", "program": "our DFT code", "energy_above_hull_meV_per_atom": 0, "magnetic_order": "none"}, "notes_on_the_results": {"notes": ["Part of La 5d lies far down, among the s bands, which pull its lower mark down to −8.6 eV, so that isn't given as a value.", "Within 1.5 eV of the Fermi level the density of states, per eV and atom and averaged over about 0.1 eV, is highest (1.46) at −1.20 eV. Within 1.5 eV of the Fermi level it is lowest (0.19) at +0.25 eV."]}, "run_times": {"this_property": ["Our DFT code, r²SCAN single point with density of states (14 atoms, 200 k-points, 960-point k-mesh for the density of states): 32 s on 16 vCPUs (AMD EPYC)."]}}